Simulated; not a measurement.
{"subject": "Diffusion of one W adatom on Cu(111) with a quarter monolayer of S", "series": ["Adatoms on Cu(111) with a quarter monolayer of S, in which the adatom changes", "W adatoms on Cu(111), with a quarter monolayer of an adsorbate, in which the adsorbate changes"], "substrate": "The cell has Cu₆₄S₄ and one adatom, in 10.07 × 10.07 Å at 60°, and is 23.3 Å high. It was cut from the fcc crystal (a = 3.561 Å in r²SCAN+rVV10), with close-packed rows along x, and its lowest 32 atoms are held. The added element's arrangement is a chosen model, p(2×2) and begun in the fcc hollows, and wasn't compared with others, such as mixed, clustered or misfitted ones. The clean slab was relaxed in each semilocal method, also from one random shake, which found nothing lower by over 0.02 eV. No other reconstruction was tried, whatever the real face does.", "method": {"r²SCAN+rVV10": "Plane-wave PAW in the DFT code, with a cutoff of 450 eV (the middle of a smooth one), 3 × 3 k-points centred on Γ, Gaussian smearing of 0.15 eV extrapolated to zero, and a dipole correction. Spin is collinear, with a free moment. Each site and saddle is converged to 0.03 eV/Å on DFT's own forces, and each saddle's DFT curvature along its path is negative or nearly zero, unless a doubt says otherwise. Forces had an SCF tolerance of 1e-6 eV an atom, which is looser than the default. Each energy had the default, and the program's search for lower electronic states.", "PBEsol": "Converged in the same way at its own lattice constant (+0.1%), with a cutoff of 420 eV. Its points began at r²SCAN+rVV10's, and it had no search of its own for other sites or paths.", "RPBE": "Converged in the same way at its own lattice constant (+3.2%), with a cutoff of 420 eV. r²SCAN+rVV10's points didn't give its barriers, so it had a search of its own, from those paths.", "search": "The learned potential PET-MAD-S v1.6.0, corrected to this case's 24 r²SCAN+rVV10 points, proposed the structures. From 9 unlike places it found 5 sites and traced 4 paths between sites. Exchange with the surface's atoms isn't covered. Every energy here is DFT's, but which sites a saddle joins, and the stability of each point in other directions, rest on that corrected potential.", "left_out": "The energies have no zero-point or thermal part, and no spin–orbit coupling. The cell is neutral, and the surface has no defects but those named."}, "known_errors": ["No measurement on a strained, capped, alloyed or partly covered metal was compared. Against 87 measured barriers on flat faces, mostly of metals, r²SCAN+rVV10's median error is 26% (0.08 eV), more often too high than too low, which misses our mark of 20%. Between cases that share an adatom or a substrate and differ by over 0.1 eV, it has the right order in 169 of 186 pairs, with a mean error of 47% of the mean difference. The measurements have errors too, and those of different laboratories sometimes differ severalfold. On the 67 that all three have, the median errors are 25% in r²SCAN+rVV10, 26% in PBEsol and 19% in RPBE.", "Against 26 measured adsorption energies of metal atoms, nearly all on metals, r²SCAN+rVV10's median error is 26% (0.53 eV; always guessing the measured median gives 15%), and it binds too strongly in 21. That misses our mark of 10%.", "A harder search from other starts, begun on another potential, was made for 24 random cases of this sort. It changed none of 31 barriers by over 0.03 eV, and 2 more had a value in only one of the searches. Rearranged structures are only met by chance, and it met one over 0.1 eV below the usual search's lowest in 1 of those cases. In one its lowest site was 1.6 eV (20%) higher.", "In 15 random cases on flat metals, two more layers with a finer k-mesh and more vacuum changed barriers by a mean of 0.01 eV (2% of their mean size) and at most 0.03 eV, and adsorption energies by a mean of 0.04 eV (1% or less of their mean size) and at most 0.14 eV. In 1 case the larger cell gave no barrier. In one more the two cells' lowest sites were unlike structures, 2.8 eV apart.", "In 11 random cases on flat metals, a wider cell changed barriers by a mean of 0.01 eV (3% of their mean size) and at most 0.07 eV, and adsorption energies by a mean of 0.04 eV (1% of their mean size) and at most 0.11 eV. In one more the two cells' lowest sites were unlike structures, 1.1 eV apart."], "meanings": "An adsorption energy is from the clean slab and the free atom, and is negative where the atom binds. A barrier for hopping is the highest saddle on the lowest route that was found from the adatom's lowest site to a copy of it, less that site's energy. A structure counts as rearranged, and not as a site, if an atom of the slab has left its place, or if the adatom lies over 2 Å below where it would touch the slab from above (by covalent radii). The capping S isn't counted in that height, so a site may lie between the caps or under them. At a site the S may have moved to the next hollow, but not off the slab.", "energies_eV": {"barrier for hopping, in the easiest direction": {"r²SCAN+rVV10": 1.804, "PBEsol": 1.826}, "adsorption energy": {"r²SCAN+rVV10": -7.09, "PBEsol": -7.884, "RPBE": -6.675}}, "not_found": ["RPBE has no barrier for hopping in the easiest direction, as it didn't converge on a saddle at the top of the path."], "agreement_between_methods": ["The barrier for hopping spans 0.022 eV among these 2 methods, or 1% of their mean size.", "The adsorption energy spans 1.209 eV among these 3 methods, or 17% of their mean size.", "They agree on the sign of each energy that more than one of them gives."], "rates_per_second": {"about": "At 25, 100, 250 and 400 °C, for crossing one copy of that saddle from the site that its barrier counts from, by transition-state theory with no tunnelling or recrossing. The prefactors haven't been checked against measurements, and an error of 0.1 eV in a barrier changes a rate 49-fold at 25 °C and 5.6-fold at 400 °C.", "hopping, in the easiest direction": {"prefactor": "6.2e12, 7.8e12, 1.1e13, 1.4e13 (assumed to be kT/h, so these rates may be tenfold off or more)", "r²SCAN+rVV10": "2.0e-18, 3.4e-12, 4.6e-5, 4.4e-1", "PBEsol": "8.5e-19, 1.7e-12, 2.8e-5, 3.0e-1", "fastest_over_slowest": "2.4, 2, 1.6, 1.5"}}, "routes_in_r²SCAN+rVV10": {"barrier for hopping, in the easiest direction": "Routes of this height span the whole plane. On the corrected potential one of them has 4 moves, of 1.8, 0.9, 0.9 and 1.8 Å, and advances by (-2.5, 4.4) Å."}, "sites_and_saddles_in_r²SCAN+rVV10": {"lowest site": {"nearest_neighbours_A": "3 S at 2.24, 1 Cu at 2.31", "height_over_the_clean_slab's_outermost_atom_A": 0.22, "most_displaced_atom_of_the_slab": "S, by 0.86 Å", "adatom's_Bader_charge_e": 1.43, "adatom's_Hirshfeld_moment_muB": 0.0, "change_in_the_work_function_eV": -0.51, "atoms_around_the_adatom_A": "W 0.00 0.00 0.00; S 0.00 2.22 0.29; S 1.92 -1.11 0.29; S -1.92 -1.11 0.30; Cu 0.00 0.00 -2.31; Cu 2.50 -0.02 -1.74; Cu 1.24 2.18 -1.74; Cu 1.27 -2.16 -1.74; Cu -1.27 -2.16 -1.74; Cu -1.24 2.18 -1.74; Cu -2.51 -0.02 -1.74"}, "saddle of the hop": {"energy_over_the_lowest_site_eV": 1.804, "nearest_neighbours_A": "2 S at 2.26, 1 Cu at 2.40, 1 Cu at 2.41, 1 Cu at 2.70, 1 Cu at 2.80", "height_over_the_clean_slab's_outermost_atom_A": 0.17, "most_displaced_atom_of_the_slab": "S, by 1.02 Å, with its neighbours 1 W at 2.26, 1 Cu at 2.35 Å", "adatom's_Bader_charge_e": 1.09, "adatom's_Hirshfeld_moment_muB": 0.95, "cell's_moment_muB": 1.22, "change_in_the_work_function_eV": -0.34, "adatom's_rough_share_of_the_motion_along_the_path": 0.34, "atoms_around_the_adatom_A": "W 0.00 0.00 0.00; S -1.15 1.90 0.41; S 1.25 -1.85 0.39; Cu -0.79 -1.02 -2.03; Cu 0.66 1.23 -1.97; Cu 1.84 -0.98 -1.72; Cu -1.93 1.15 -1.67; Cu 0.57 -3.11 -1.66; Cu 3.07 1.17 -1.71; Cu -0.72 3.30 -1.67; Cu -3.23 -1.01 -1.72; Cu -0.69 0.47 -3.90; Cu -1.94 -3.20 -1.77"}, "other site 1": {"energy_over_the_lowest_site_eV": 0.078, "nearest_neighbours_A": "3 S at 2.24, 1 Cu at 2.30", "height_over_the_clean_slab's_outermost_atom_A": 0.22, "most_displaced_atom_of_the_slab": "S, by 1.94 Å, with its neighbours 1 W at 2.24 Å", "adatom's_Bader_charge_e": 1.44, "adatom's_Hirshfeld_moment_muB": 0.0, "change_in_the_work_function_eV": -0.49, "atoms_around_the_adatom_A": "W 0.00 0.00 0.00; S -1.93 1.09 0.30; S -0.02 -2.22 0.30; S 1.92 1.11 0.29; Cu 0.02 0.01 -2.30; Cu 1.26 -2.16 -1.74; Cu -1.24 2.17 -1.74; Cu -1.25 -2.17 -1.74; Cu -2.51 0.00 -1.74; Cu 2.53 0.02 -1.75; Cu 1.28 2.18 -1.75"}}, "in_the_other_searches": {"RPBE": {"lowest site": {"nearest_neighbours_A": "3 S at 2.25, 1 Cu at 2.36", "size_of_the_adatom's_moment_muB": 0.0}}}, "clean_surface": {"work_function_eV": {"r²SCAN+rVV10": 5.66, "PBEsol": 5.49, "RPBE": 5.42}}, "free_atom": {"moment_muB": {"r²SCAN+rVV10": 6.0, "PBEsol": 6.0, "RPBE": 6.0}, "note": "Each is that method's lowest state, while the real atom has 4 unpaired electrons (by ASE's table)."}, "run_times": ["r²SCAN+rVV10 relaxation of a bulk metal in the DFT code (1 atoms): 8 s on 8 vCPUs (AMD EPYC).", "r²SCAN+rVV10 relaxation of a clean slab (68 atoms): 493 s on 16 vCPUs (AMD EPYC).", "search for sites and paths on the learned potential PET-MAD-S v1.6.0 (69 atoms): 297 s on 8 vCPUs (AMD EPYC).", "r²SCAN+rVV10 single points that steer the search in the DFT code, 8 runs (69 atoms): 115 to 212 s each on 16 vCPUs (AMD EPYC, Intel Xeon, Intel Xeon 6975P-C).", "search for sites and paths on the learned potential PET-MAD-S v1.6.0, corrected to the DFT points so far, 10 runs (69 atoms): 203 to 1,395 s each on 8 vCPUs (AMD EPYC, Intel Xeon).", "r²SCAN+rVV10 points that settle a minimum, and its search for lower states, in the DFT code, 2 runs (69 atoms): 677 to 687 s each on 16 vCPUs (AMD EPYC, AMD EPYC 9755).", "r²SCAN+rVV10 points that settle a saddle, and its search for lower states, in the DFT code, 2 runs (69 atoms): 493 to 740 s each on 16 vCPUs (AMD EPYC, AMD EPYC 9755).", "r²SCAN+rVV10 single point of a clean slab, with the search for lower states, in the DFT code (68 atoms): 290 s on 16 vCPUs (AMD EPYC).", "r²SCAN+rVV10 states of a free atom in the DFT code (1 atoms): 31 s on 8 vCPUs (AMD EPYC).", "PBEsol relaxation of a bulk metal in the DFT code (1 atoms): 7 s on 8 vCPUs (AMD EPYC).", "PBEsol relaxation of a clean slab, 2 runs (68 atoms): 17 to 183 s each on 16 vCPUs (AMD EPYC).", "PBEsol single point of a clean slab, with the search for lower states, in the DFT code (68 atoms): 166 s on 16 vCPUs (AMD EPYC).", "PBEsol states of a free atom in the DFT code (1 atoms): 13 s on 8 vCPUs (AMD EPYC).", "PBEsol points that settle a minimum, and its search for lower states, in the DFT code, 2 runs (69 atoms): 221 to 361 s each on 16 vCPUs (Intel Xeon).", "PBEsol points that settle a saddle, and its search for lower states, in the DFT code, 2 runs (69 atoms): 840 to 1,111 s each on 16 vCPUs (AMD EPYC 9755, Intel Xeon).", "RPBE relaxation of a bulk metal in the DFT code (1 atoms): 6 s on 8 vCPUs (AMD EPYC).", "RPBE relaxation of a clean slab, 2 runs (68 atoms): 23 to 260 s each on 16 vCPUs (AMD EPYC).", "RPBE single point of a clean slab, with the search for lower states, in the DFT code (68 atoms): 216 s on 16 vCPUs (AMD EPYC).", "RPBE states of a free atom in the DFT code (1 atoms): 13 s on 8 vCPUs (AMD EPYC).", "RPBE points that settle a minimum, and its search for lower states, in the DFT code, 3 runs (69 atoms): 401 to 534 s each on 16 vCPUs (AMD EPYC, Intel Xeon, Intel Xeon 6975P-C).", "RPBE points that settle a saddle, and its search for lower states, in the DFT code, 6 runs (69 atoms): 216 to 889 s each on 16 vCPUs (AMD EPYC, AMD EPYC 9755, Intel Xeon).", "RPBE single points that steer the search in the DFT code, 7 runs (69 atoms): 61 to 387 s each on 16 vCPUs (AMD EPYC, AMD EPYC 9755, Intel Xeon)."]}